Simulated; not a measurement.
{"material": "amorphous TiO₂", "defect": "Rh in place of Ti", "method": "These results are calculated by density functional theory, in the hybrid HSE06 unless a key names another functional. The film is modelled by 6 periodic cells, with no surface, which were chosen from 8 for a low energy and a wide gap. First the learned potential PET-MAD-S 1.6 quenched them from the melt at about 50 K/ps, with springs to keep hot anions from pairing. r²SCAN then aged each by keeping whichever of over 100 local disturbances lowered it, and r²SCAN+rVV10 relaxed it to zero stress. Plain r²SCAN then relaxed its atoms once more. Each site is a random Ti atom of a cell. The film only relaxes about the defect, and isn't melted or annealed with it, so an impurity that was there during growth may be bonded otherwise. Our plane-wave PAW DFT code relaxed each charge at fixed volume and spin, first in r²SCAN (500 eV) from distorted starts and from the neighbouring charges' structures, and then in HSE06 (450 eV) from the best of those, at Γ. Spin–orbit coupling and zero-point motion are left out. Charged cells have Kumagai and Oba's correction, and vertical levels that of Gake et al., both in our own code, with the film's dielectric constants from perturbation theory in r²SCAN, at Γ in one to three of its cells.", "known_error": "In our tests, mostly on vacancies, H and main-group guests in oxides and nitrides, a site's thermodynamic level in HSE06 moved by 0.05 eV in VASP at the same structures (root mean square), by 0.2 in a cell four times as large, and by 0.2 with 60% more starts, which moved a mean of six sites by 0.1. Most hardly moved, and a few by 1 eV or more. Those starts moved HSE06's vertical levels by 0.4 eV, and formation energies in both HSE06 and r²SCAN by 0.2, apart from two sites in Si₃N₄. Where we compared them, HSE06's gaps of such cells lay from about 1.5 eV under measured ones (SiO₂ and AlN) to about 1 over (Nb₂O₅), so whether a level near an edge is in a real film's gap isn't settled.", "check_against_measurements": "In HSE06, eleven vertical levels in amorphous oxides were 0.9 eV from measured absorption, photoemission and detrapping energies (root mean square), which misses our bar of 0.6, though an absorption also has the attraction that these leave out. The error in a change was 1.2 eV, against 2.1 for predicting none. HSE06's thermodynamic levels in two silicate glasses failed against redox potentials in melts: under 80% of pairs were in order, and changes were worse than predicting none. A melt compensates each charge and these cells don't, and the errors follow the defect's charge, by about 1 eV for each unit.", "definitions": "A level is the Fermi level at which two relaxed charges are equal in energy, whatever barrier lies between them. A vertical level keeps the atoms of its first charge, and has no attraction between electron and hole. Each method's edges are its own highest filled and lowest empty levels of the same cell with nothing added. They can be tail states, and they and the film's own traps can lie on the miscoordinated atoms that a fast quench leaves. U is the level at which a charge gains an electron less that at which it loses one. It is given only at sites where every carrier is on or beside the defect, and the spin on the Rh changes in both steps with no bond between anions made or broken, so its mean needn't be the difference of the mean levels. A carrier counts as spread if under about half of it lies in a sphere of 15 atoms' volume. So small a cell can't hold a shallow, hydrogen-like state. A state with no unpaired electron is spin-restricted. Each method has its own state of each charge, which is the lowest that it found, except that one with a spread carrier has to be 0.7 eV lower to count, and one with a carrier trapped elsewhere 0.5 eV. Charges that weren't tried can be lower, as the film itself can trap further carriers. A bond is any contact within 0.45 Å of the covalent radii's sum that no third atom bridges at over 80°. Formation energies have the Fermi level at the method's own valence edge, and exchange atoms with fcc Rh and ω-Ti. They leave out what the glass itself gained, where undoing the defect shows a gain. If the Rh held all the change, its formal valence would be the charge plus 4.", "charges_tried": ["+1", "0", "−1", "−2", "−3"], "sites": 6, "levels": [{"charges": "+1/0", "above_valence_edge_in_hse06_ev": {"mean": 1.47, "standard_deviation": 0.22, "sites": 6}, "below_conduction_edge_in_hse06_ev": {"mean": 2.77, "standard_deviation": 0.22, "sites": 6}, "above_valence_edge_by_site_in_hse06_ev": [1.6, 1.12, 1.6, 1.72, 1.32, 1.45], "above_valence_edge_in_r2scan_ev": {"mean": 0.96, "standard_deviation": 0.19, "sites": 6}}, {"charges": "0/−1", "above_valence_edge_in_hse06_ev": {"mean": 1.97, "standard_deviation": 0.18, "sites": 6}, "below_conduction_edge_in_hse06_ev": {"mean": 2.27, "standard_deviation": 0.16, "sites": 6}, "above_valence_edge_by_site_in_hse06_ev": [2.14, 1.85, 1.99, 2.19, 1.92, 1.73], "above_valence_edge_in_r2scan_ev": {"mean": 1.42, "standard_deviation": 0.18, "sites": 6}}, {"charges": "−1/−2", "above_valence_edge_in_hse06_ev": {"mean": 3.14, "standard_deviation": 0.37, "sites": 6}, "below_conduction_edge_in_hse06_ev": {"mean": 1.1, "standard_deviation": 0.37, "sites": 6}, "above_valence_edge_by_site_in_hse06_ev": [3.55, 3.37, 2.75, 2.64, 3.14, 3.39], "above_valence_edge_where_all_carriers_are_on_or_beside_the_defect_in_hse06_ev": {"mean": 3.06, "standard_deviation": 0.35, "sites": 5}, "above_valence_edge_in_r2scan_ev": {"mean": 2.45, "standard_deviation": 0.38, "sites": 6}, "notes_on_hse06": ["At 1 of the 6 sites a carrier lies mainly on the film's atoms beyond the defect's first neighbours at charge −2, in a trap that the film has anyway or that the defect made."]}, {"charges": "−2/−3", "above_valence_edge_in_hse06_ev": {"mean": 3.5, "standard_deviation": 0.4, "sites": 6}, "below_conduction_edge_in_hse06_ev": {"mean": 0.74, "standard_deviation": 0.39, "sites": 6}, "above_valence_edge_by_site_in_hse06_ev": [3.72, 3.67, 2.99, 4.07, 3.33, 3.21], "above_valence_edge_where_all_carriers_are_on_or_beside_the_defect_in_hse06_ev": {"mean": 3.45, "standard_deviation": 0.42, "sites": 5}, "above_valence_edge_in_r2scan_ev": {"mean": 2.62, "standard_deviation": 0.39, "sites": 6}, "notes_on_hse06": ["At 1 of the 6 sites a carrier lies mainly on the film's atoms beyond the defect's first neighbours at charge −2 and −3, in a trap that the film has anyway or that the defect made."]}, {"charges": "−1/−3", "above_valence_edge_in_hse06_ev": {"mean": 3.32, "standard_deviation": 0.27, "sites": 6}, "below_conduction_edge_in_hse06_ev": {"mean": 0.92, "standard_deviation": 0.26, "sites": 6}, "above_valence_edge_by_site_in_hse06_ev": [3.64, 3.52, 2.87, 3.36, 3.23, 3.3], "above_valence_edge_where_all_carriers_are_on_or_beside_the_defect_in_hse06_ev": {"mean": 3.25, "standard_deviation": 0.24, "sites": 5}, "above_valence_edge_in_r2scan_ev": {"mean": 2.53, "standard_deviation": 0.32, "sites": 6}, "notes_on_hse06": ["At 1 of the 6 sites a carrier lies mainly on the film's atoms beyond the defect's first neighbours at charge −3, in a trap that the film has anyway or that the defect made."]}], "vertical_levels": [{"from_charge": "+1", "to_charge": "0", "above_valence_edge_in_hse06_ev": {"mean": 2.57, "standard_deviation": 0.37, "sites": 6}, "below_conduction_edge_in_hse06_ev": {"mean": 1.67, "standard_deviation": 0.38, "sites": 6}, "above_valence_edge_by_site_in_hse06_ev": [2.35, 2.15, 2.97, 3.07, 2.31, 2.57]}, {"from_charge": "0", "to_charge": "+1", "above_valence_edge_in_hse06_ev": {"mean": 0.44, "standard_deviation": 0.12, "sites": 6}, "below_conduction_edge_in_hse06_ev": {"mean": 3.8, "standard_deviation": 0.12, "sites": 6}, "above_valence_edge_by_site_in_hse06_ev": [0.65, 0.31, 0.35, 0.49, 0.45, 0.42]}, {"from_charge": "0", "to_charge": "−1", "above_valence_edge_in_hse06_ev": {"mean": 2.83, "standard_deviation": 0.24, "sites": 6}, "below_conduction_edge_in_hse06_ev": {"mean": 1.41, "standard_deviation": 0.23, "sites": 6}, "above_valence_edge_by_site_in_hse06_ev": [2.84, 2.68, 2.98, 3.19, 2.82, 2.49]}, {"from_charge": "−1", "to_charge": "0", "above_valence_edge_in_hse06_ev": {"mean": 1.14, "standard_deviation": 0.17, "sites": 6}, "below_conduction_edge_in_hse06_ev": {"mean": 3.1, "standard_deviation": 0.16, "sites": 6}, "above_valence_edge_by_site_in_hse06_ev": [1.44, 1.05, 1.04, 1.24, 1.07, 0.98]}, {"from_charge": "−1", "to_charge": "−2", "above_valence_edge_in_hse06_ev": {"mean": 3.88, "standard_deviation": 0.09, "sites": 2}, "below_conduction_edge_in_hse06_ev": {"mean": 0.37, "standard_deviation": 0.12, "sites": 2}, "above_valence_edge_by_site_in_hse06_ev": [null, null, 3.81, 3.94, null, null], "notes_on_hse06": ["At 4 of the 6 sites there is no value, as a carrier lay away from the defect, the orbital nearest the gap wasn't the defect's, the changed state wasn't found on it, or a calculation failed. The mean leaves such sites out."]}, {"from_charge": "−2", "to_charge": "−1", "above_valence_edge_in_hse06_ev": {"mean": 1.67, "standard_deviation": 0.21, "sites": 5}, "below_conduction_edge_in_hse06_ev": {"mean": 2.57, "standard_deviation": 0.19, "sites": 5}, "above_valence_edge_by_site_in_hse06_ev": [null, 2.02, 1.65, 1.68, 1.54, 1.47], "notes_on_hse06": ["At 1 of the 6 sites there is no value, as a carrier lay away from the defect, the orbital nearest the gap wasn't the defect's, the changed state wasn't found on it, or a calculation failed. The mean leaves such sites out."]}, {"from_charge": "−2", "to_charge": "−3", "above_valence_edge_in_hse06_ev": {"mean": 4.15, "standard_deviation": 0.16, "sites": 2}, "below_conduction_edge_in_hse06_ev": {"mean": 0.06, "standard_deviation": 0.19, "sites": 2}, "above_valence_edge_by_site_in_hse06_ev": [null, null, null, null, 4.03, 4.26], "notes_on_hse06": ["At 4 of the 6 sites there is no value, as a carrier lay away from the defect, the orbital nearest the gap wasn't the defect's, the changed state wasn't found on it, or a calculation failed. The mean leaves such sites out.", "At 1 of the 6 sites it lies within the conduction band."]}, {"from_charge": "−3", "to_charge": "−2", "above_valence_edge_in_hse06_ev": {"mean": 2.47, "standard_deviation": 0.57, "sites": 5}, "below_conduction_edge_in_hse06_ev": {"mean": 1.76, "standard_deviation": 0.57, "sites": 5}, "above_valence_edge_by_site_in_hse06_ev": [null, 2.33, 2.03, 3.37, 2.65, 1.97], "notes_on_hse06": ["At 1 of the 6 sites there is no value, as a carrier lay away from the defect, the orbital nearest the gap wasn't the defect's, the changed state wasn't found on it, or a calculation failed. The mean leaves such sites out."]}], "u_by_charge_in_hse06_ev": {"0": {"mean": 0.5, "standard_deviation": 0.16, "sites": 6}, "−1": {"mean": 1.12, "standard_deviation": 0.51, "sites": 5}, "−2": {"mean": 0.39, "standard_deviation": 0.61, "sites": 5}}, "states_in_hse06": [{"charge": "+1", "sites_by_where_its_carriers_lie": {"on or beside the defect": 6}, "sites_where_it_is_the_lowest_of_the_charges_tried_somewhere_in_the_gap": 6, "sites_by_unpaired_electrons": {"2": 3, "0": 3}, "sites_by_element_with_most_spin": {"Rh": 3}, "spin_on_the_added_Rh_where_the_state_has_unpaired_electrons": {"mean": 0.98, "standard_deviation": 0.05, "sites": 3}, "bonds_of_the_added_Rh": {"O": {"mean_number": 5.7, "mean_length_angstrom": 1.92}}, "formation_energy_in_r2scan_ev": {"mean": 7.42, "standard_deviation": 0.34, "sites": 6}}, {"charge": "0", "sites_by_where_its_carriers_lie": {"on or beside the defect": 6}, "sites_where_it_is_the_lowest_of_the_charges_tried_somewhere_in_the_gap": 6, "sites_by_unpaired_electrons": {"1": 6}, "sites_by_element_with_most_spin": {"Rh": 6}, "spin_on_the_added_Rh_where_the_state_has_unpaired_electrons": {"mean": 0.61, "standard_deviation": 0.01, "sites": 6}, "bonds_of_the_added_Rh": {"O": {"mean_number": 5.7, "mean_length_angstrom": 1.95}}, "formation_energy_in_r2scan_ev": {"mean": 8.39, "standard_deviation": 0.38, "sites": 6}}, {"charge": "−1", "sites_by_where_its_carriers_lie": {"on or beside the defect": 6}, "sites_where_it_is_the_lowest_of_the_charges_tried_somewhere_in_the_gap": 6, "sites_by_unpaired_electrons": {"0": 6}, "bonds_of_the_added_Rh": {"O": {"mean_number": 5.7, "mean_length_angstrom": 2.0}}, "formation_energy_in_r2scan_ev": {"mean": 9.81, "standard_deviation": 0.46, "sites": 6}}, {"charge": "−2", "sites_by_where_its_carriers_lie": {"on or beside the defect": 5, "some trapped elsewhere in the film": 1}, "sites_where_it_is_the_lowest_of_the_charges_tried_somewhere_in_the_gap": 5, "sites_by_unpaired_electrons": {"1": 6}, "sites_by_element_with_most_spin": {"Rh": 5, "Ti": 1}, "the_guests_spin_and_bonds_are_of": "the 5 of these sites with no carrier elsewhere", "spin_on_the_added_Rh_where_the_state_has_unpaired_electrons": {"mean": 0.81, "standard_deviation": 0.05, "sites": 5}, "bonds_of_the_added_Rh": {"O": {"mean_number": 4.8, "mean_length_angstrom": 2.06}, "Ti": {"mean_number": 0.2, "mean_length_angstrom": 2.95}}, "formation_energy_in_r2scan_ev": {"mean": 12.25, "standard_deviation": 0.28, "sites": 6}}, {"charge": "−3", "sites_by_where_its_carriers_lie": {"on or beside the defect": 5, "some trapped elsewhere in the film": 1}, "sites_where_it_is_the_lowest_of_the_charges_tried_somewhere_in_the_gap": 6, "sites_by_unpaired_electrons": {"0": 5, "2": 1}, "sites_by_element_with_most_spin": {"Ti": 1}, "the_guests_spin_and_bonds_are_of": "the 5 of these sites with no carrier elsewhere", "bonds_of_the_added_Rh": {"O": {"mean_number": 4.4, "mean_length_angstrom": 2.06}, "Ti": {"mean_number": 0.4, "mean_length_angstrom": 2.61}}, "formation_energy_in_r2scan_ev": {"mean": 14.87, "standard_deviation": 0.65, "sites": 6}}], "film": {"cells": 6, "atoms_in_a_cell": {"O": 72, "Ti": 36}, "atoms_of_all_its_cells_by_number_of_bonds_in_r2scan": {"O": {"2": 92, "3": 292, "4": 48}, "Ti": {"4": 3, "5": 57, "6": 137, "7": 19}}, "density_in_r2scan_rvv10_g_per_cm3": 3.85, "static_dielectric_constant_in_r2scan": 33.0, "electronic_dielectric_constant_in_r2scan": 5.6, "gap_in_hse06_ev": 4.24, "gap_in_r2scan_ev": 2.98, "cells_found_to_trap_one_hole_stably_with_nothing_added_in_hse06": "6 of 6", "level_of_that_hole_above_valence_edge_in_hse06_ev": {"mean": 1.12, "standard_deviation": 0.08, "sites": 6}, "cells_found_to_trap_one_electron_stably_with_nothing_added_in_hse06": "6 of 6", "level_of_that_electron_above_valence_edge_in_hse06_ev": {"mean": 3.54, "standard_deviation": 0.08, "sites": 6}}, "run_times": ["a batch of r²SCAN relaxations in our DFT code, 130 runs (108 atoms): 12 to 630 s each on 16 vCPUs (AMD EPYC, Intel Xeon).", "a batch of HSE06 relaxations in our DFT code, 50 runs (108 atoms): 40 to 1,751 s each on 16 vCPUs (AMD EPYC).", "a batch of HSE06 single points in our DFT code, 6 runs (108 atoms): 378 to 686 s each on 16 vCPUs (AMD EPYC)."]}